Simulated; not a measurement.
{"formula": "CuSc5S4", "space_group": "C2/m", "property": "orbital make-up of the electronic states", "method": {"name": "r²SCAN, with Löwdin's projections of the states", "program": "our DFT code", "known_error": "In our tests on 61 crystals, our DFT code and VASP agreed within 0.05 eV on a centre and 1 point on a share nine times in ten, but another choice of orbitals often changes a share by 10 to 60% of itself, and typically moves a centre by 0.1 eV, or by 0.3 for an early metal's d and 0.7 for a metal's p."}, "notes": ["Our DFT code projects the states on free atoms' orbitals, made orthogonal by Löwdin's method, and our own script averages over energy, so counts and shares are approximate.", "A shell's centre is the mean energy of the middle 80% of its filled states, over all its element's atoms, and its marks are the means around their 10% and 90% points. Its count includes its share of the bonds, so a formally empty shell has one too.", "Energies are from the Fermi level, and states are counted down to −12 eV, or −17 for Sc 3d and S 3p. A shell may have gaps between its marks, so its centre is a mean and needn't be a level. Weight in a distant band can pull a mark far out, and the centre too.", "Densities of states are of both spins, and are converged to about 5%, except beside narrow peaks and in dips. Those at the Fermi level are averaged over about 0.1 eV, so beside a steep edge they take in its tail.", "The rest of the states lies in shells that aren't named, such as most elements' outer s, or in no orbital, as between the atoms. Most metals' empty p shells aren't projected on, so their neighbours' counts and shares take in part of that weight.", "The d shell of Sc is wide enough to take in part of the neighbours' states, so its weight in the filled states and at the Fermi level can be too high."], "structure": {"cell": {"a": 12.403, "b": 3.642, "c": 9.163, "beta": 120.2}, "sites": [["Cu", "2a", 0, 0, 0], ["Sc", "2c", 0, 0, 0.5], ["Sc", "4i", 0.1961, 0, 0.2944], ["Sc", "4i", 0.4, 0, 0.1016], ["S", "4i", 0.1987, 0, 0.7983], ["S", "4i", 0.3971, 0, 0.5934]], "relaxed_in": "r²SCAN", "starting_structure": "a calculated one from the Alexandria database"}, "values": {"filled_shells": {"Cu 3d": {"electrons_per_atom": 9.6, "centre_eV": -3.5, "lower_mark_eV": -3.8, "upper_mark_eV": -3.3}, "Sc 3d": {"electrons_per_atom": 2.0, "centre_eV": -2.96, "lower_mark_eV": null, "upper_mark_eV": -0.3}, "S 3p": {"electrons_per_atom": 4.8, "centre_eV": -5.35, "lower_mark_eV": -6.7, "upper_mark_eV": -4.1}}, "states_at_the_fermi_level_per_eV_per_atom": 0.41, "mean_states_per_eV_per_atom_in_ranges_from_the_fermi_level": {"−1.5 to 0 eV": 0.4, "−0.3 to 0 eV": 0.45, "0 to 0.3 eV": 0.42, "0 to 1.5 eV": 0.68}, "shares_at_the_fermi_level_percent": {"Sc 3d": 77, "S 3p": 6, "Cu 3d": 2, "the rest": 15}, "states_at_the_fermi_level_per_eV_per_atom_of_its_element": {"Cu 3d": 0.078, "Sc 3d": 0.64, "S 3p": 0.061}}, "ground_state": {"method": "r²SCAN", "program": "our DFT code", "energy_above_hull_meV_per_atom": 37, "magnetic_order": "none"}, "notes_on_the_results": {"notes": ["Part of Sc 3d lies far down, among the s bands, which pull its lower mark down to −8.5 eV, so that isn't given as a value.", "Within 1.5 eV of the Fermi level the density of states, per eV and atom and averaged over about 0.1 eV, is highest (1.17) at the upper end of that range. Within 1.5 eV of the Fermi level it is lowest (0.035) at the lower end of that range."]}, "run_times": {"this_property": ["Our DFT code, r²SCAN single point with density of states (10 atoms, 11×11×11 k-mesh, 20×20×20 k-mesh for the density of states): 2.1 min on 16 vCPUs (AMD EPYC)."]}}